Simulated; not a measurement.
{"formula": "CrPd3Pt4", "space_group": "I4/mmm", "property": "Bader charges", "method": {"name": "r²SCAN, with Bader's analysis of the density", "program": "our DFT code", "known_error": "In our tests on over 100 crystals, our DFT code's and VASP's mean charges of an element differed by 0.01 e in the median, and by about 0.3 e at most, in perchlorates, where our DFT code's match a calculation with all the electrons."}, "notes": ["Sites are numbered by element in the order of the structure's list, and are given only where an element's atoms differ by 0.05 e or more.", "A Bader charge is not an oxidation state: in a salt it's usually smaller, and in an alloy it also counts how the atoms share the space.", "Our own script averages the atoms' charges, and gives any maximum of the density on a bond between two like atoms of a non-metal or metalloid to those atoms.", "Electrons between the atoms, as in an electride, count as an atom's unless the density has a maximum there.", "The values leave out spin–orbit coupling.", "The remaining notes are on the crystal's structure and ground state.", "r²SCAN puts the magnetic metals Cr, Fe and Co too low in energy beside many of their compounds, so one that has been made can seem unstable, most of all where that element is among its competing phases.", "r²SCAN can give a metal moments that are too large, or that the real one lacks, and can choose the wrong order."], "structure": {"cell": {"a": 3.896, "c": 15.699}, "sites": [["Cr", "2a", 0, 0, 0], ["Pd", "2b", 0, 0, 0.5], ["Pd", "4e", 0, 0, 0.2515], ["Pt", "8g", 0, 0.5, 0.1213]], "relaxed_in": "r²SCAN", "starting_structure": "a calculated one from the Alexandria database"}, "values": {"mean_charges_e": {"Cr": 1.19, "Pd": 0.04, "Pt": -0.33}, "charges_of_unlike_sites_e": {"Pd1": -0.05, "Pd2": 0.09}, "mean_basin_volumes_Å3": {"Cr": 9.5, "Pd": 14.2, "Pt": 16.8}}, "ground_state": {"method": "r²SCAN", "program": "our DFT code", "energy_above_hull_meV_per_atom": 7, "magnetic_order": "ferromagnetic"}, "run_times": {"this_property": ["Our DFT code, r²SCAN single point with Bader charges (8 atoms, 800 k-points, spin-polarised): 93 s on 4 vCPUs (AMD EPYC)."]}}